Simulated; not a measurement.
{"formula": "VRu2Pt", "space_group": "P4/mmm", "property": "plasma frequency and Fermi velocity", "method": {"name": "r²SCAN", "program": "The DFT code and BoltzTraP2 26.3.1", "known_error": "In our tests on 28 metals, its plasma frequencies missed the measured ones by 13% in the median and were mostly too high, most of all in the magnets Fe and FeSn, at 1.7 and 2.6 times the measured."}, "notes": ["BoltzTraP2 interpolated the bands from 322 irreducible k-points. The sums over the Fermi surface are at 300 K, without spin–orbit coupling. The plasma frequency is Drude's, unscreened. All electrons are taken to have one mean free path λ, which isn't calculated. Correlations that make electrons heavier are left out."], "values": {"plasma_frequency_eV": 5.81, "rms_fermi_velocity_1e5_m_per_s": 4.77, "resistivity_times_mean_free_path_1e-16_ohm_m2": 7.61, "lowest_plasma_frequency_eV": 5.22, "highest_plasma_frequency_eV": 6.09, "resistivity_times_mean_free_path_along_best_axis_1e-16_ohm_m2": 7.04, "resistivity_times_mean_free_path_along_worst_axis_1e-16_ohm_m2": 9.06}, "structure": {"cell": {"a": 3.807, "c": 3.792}, "sites": [["V", "1a", 0, 0, 0], ["Ru", "2e", 0, 0.5, 0.5], ["Pt", "1c", 0.5, 0.5, 0]], "relaxed_in": "r²SCAN", "starting_structure": "a calculated one from the Open Quantum Materials Database"}, "ground_state": {"method": "r²SCAN", "program": "dft", "energy_above_hull_meV_per_atom": 18, "magnetic_order": "none"}, "notes_on_the_results": {"notes": ["The plasma frequency is 6.09 eV in the ab plane and 5.22 along c, with a root mean square of 5.81. On their own k-mesh, these sums have 0.78 states per eV and atom at the Fermi level.", "The resistivity times λ is 7.04 × 10⁻¹⁶ Ω m² in the ab plane and 9.06 along c, with a harmonic mean of 7.61."]}, "run_times": {"this_property": ["r²SCAN single point with band energies, 3 runs (4 atoms, 768 k-points): from 10 s (bands at 135 k-points) to 11 s (bands at 320 k-points) on 4 vCPUs (AMD EPYC), summing to 31 s.", "BoltzTraP2, band interpolation and Boltzmann transport, 2 runs (4 atoms, 9 bands): 14 s (135 irreducible k-points) and 18 s (322 irreducible k-points) on 4 vCPUs (AMD EPYC).", "Together these used 4.2 vCPU-minutes."]}}